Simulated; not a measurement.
{"formula": "Sr2SnO4", "space_group": "I4/mmm", "property": "vacancy", "of": {"defect": "O vacancy", "site": ["O", "4c", 0, 0.5, 0], "charge": 0}, "method": {"name": "r²SCAN supercell, relaxed in a fixed cell", "program": "dft", "known_error": "In 25 pure metals the vacancy's energy was 0.3 eV from the measured one on average and up to 1.1 eV off, and O's in twelve oxides 0.8 eV and up to 1.9; no alloy or metallic compound was checked, and of magnetic compounds only two oxides, whose O vacancies were 0.3 and 0.9 eV too high."}, "notes": ["It is in a supercell of 63 atoms that repeats every 10.7 Å.", "In the compound the chemical potential of O is at most its element's, and wherever it is lower, the vacancy costs less by as much.", "Only the neutral defect was calculated, though in a crystal with a gap a charged one may cost less.", "An element's sites are numbered in the order in which the structure lists them.", "The values leave out spin–orbit coupling.", "The remaining notes are on the crystal's structure and ground state.", "The gap in r²SCAN is typically 20 to 30% too narrow, by our tests."], "structure": {"cell": {"a": 4.057, "c": 12.622}, "sites": [["Sr", "4e", 0, 0, 0.3537], ["Sn", "2a", 0, 0, 0], ["O", "4c", 0, 0.5, 0], ["O", "4e", 0, 0, 0.1633]], "relaxed_in": "r²SCAN", "starting_structure": "a calculated one from the Materials Project"}, "values": {"formation_energy_with_its_atom_put_in_its_element_eV": 4.65, "the_same_with_no_atom_moved_eV": 5.16, "element_as": "O₂ molecules", "change_of_net_moment_muB": 0.0}, "ground_state": {"method": "r²SCAN", "program": "dft", "energy_above_hull_meV_per_atom": 6, "magnetic_order": "none"}, "notes_on_the_results": {"notes": ["Of the sites that DFT relaxed, the cheapest is O1.", "Relaxing moves the nearest atoms: 2 Sn by 0.26 Å inwards on average. The only distance that shortens by 0.4 Å or more, to under 3.6 Å, is Sn–Sn, from 4.06 to 3.53 Å.", "The crystal's gap in r²SCAN is 3.58 eV, and the vacancy leaves 2.0 electrons in it, about 1.3 eV above the valence band.", "A learned potential (PET-OMat) gave DFT its first guesses, and found no other low minimum by pushing the atoms around this vacancy. Also relaxed: O2, 0.21 eV higher (its largest move is Sn's 0.85 Å and its highest filled level lies about 0.8 eV above the valence band).", "The remaining notes are on the crystal's structure and ground state.", "The crystal lies 6 meV per atom above another structure of this formula, one from the Materials Project in space group P4_2/ncm."]}, "run_times": {"this_property": ["The learned potential PET-OMat, relaxations of a supercell with a vacancy (62 atoms, 2 defect positions): 42 s on 16 vCPUs (Intel Xeon).", "r²SCAN relaxation in a fixed cell, 5 runs (2×2×2 k-mesh): from 22 s (62 atoms, 7 steps) to 39 s (62 atoms, 10 steps) on 16 vCPUs (AMD EPYC), summing to 2.4 min.", "r²SCAN single point, 9 runs (62 atoms): from 20 s (2×2×2 k-mesh, spin-polarised) to 27 s (3×3×3 k-mesh) on 16 vCPUs (AMD EPYC), summing to 3.6 min.", "r²SCAN single point, 4 runs: from 6 s (7 atoms, 243 k-points) to 34 s (62 atoms, 2×2×2 k-mesh) on 4 vCPUs (AMD EPYC), summing to 78 s.", "Together these used 1.9 vCPU-hours.", "Its runs, timed or not, include those on the perfect crystal, but not any shared ones behind its element's energy."]}}